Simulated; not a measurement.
{"formula": "WPtCu", "space_group": "P4/nmm", "property": "orbital make-up of the electronic states", "method": {"name": "r²SCAN, with Löwdin's projections of the states", "program": "our DFT code", "known_error": "In our tests on 61 crystals, our DFT code and VASP agreed within 0.05 eV on a centre and 1 point on a share nine times in ten, but another choice of orbitals often changes a share by 10 to 60% of itself, and typically moves a centre by 0.1 eV, or by 0.3 for an early metal's d and 0.7 for a metal's p."}, "notes": ["Our DFT code projects the states on free atoms' orbitals, made orthogonal by Löwdin's method, and our own script averages over energy, so counts and shares are approximate.", "A shell's centre is the mean energy of the middle 80% of its filled states, over all its element's atoms, and its marks are the means around their 10% and 90% points. Its count includes its share of the bonds, so a formally empty shell has one too.", "Energies are from the Fermi level, and states are counted down to −12 eV, or −17 for W 5d. A shell may have gaps between its marks, so its centre is a mean and needn't be a level. Weight in a distant band can pull a mark far out, and the centre too.", "Densities of states are of both spins, and are converged to about 5%, except beside narrow peaks and in dips. Those at the Fermi level are averaged over about 0.1 eV, so beside a steep edge they take in its tail.", "The rest of the states lies in shells that aren't named, such as most elements' outer s, or in no orbital, as between the atoms. Most metals' empty p shells aren't projected on, so their neighbours' counts and shares take in part of that weight.", "These states are calculated without spin–orbit coupling, which would split Pt 5d and W 5d."], "structure": {"origin_choice": 2, "cell": {"a": 2.756, "c": 11.207}, "sites": [["W", "2c", 0.25, 0.25, 0.097], ["Pt", "2c", 0.25, 0.25, 0.7329], ["Cu", "2c", 0.25, 0.25, 0.4321]], "relaxed_in": "r²SCAN", "starting_structure": "a calculated one from the Alexandria database"}, "values": {"filled_shells": {"W 5d": {"electrons_per_atom": 4.9, "centre_eV": -3.18, "lower_mark_eV": -6.2, "upper_mark_eV": -0.9}, "Pt 5d": {"electrons_per_atom": 8.9, "centre_eV": -4.09, "lower_mark_eV": -6.3, "upper_mark_eV": -1.5}, "Cu 3d": {"electrons_per_atom": 9.8, "centre_eV": -2.51, "lower_mark_eV": -4.1, "upper_mark_eV": -1.3}}, "states_at_the_fermi_level_per_eV_per_atom": 0.41, "mean_states_per_eV_per_atom_in_ranges_from_the_fermi_level": {"−1.5 to 0 eV": 0.85, "−0.3 to 0 eV": 0.54, "0 to 0.3 eV": 0.3, "0 to 1.5 eV": 0.49}, "shares_at_the_fermi_level_percent": {"W 5d": 42, "Pt 5d": 22, "Cu 3d": 13, "the rest": 24}, "states_at_the_fermi_level_per_eV_per_atom_of_its_element": {"W 5d": 0.51, "Pt 5d": 0.26, "Cu 3d": 0.16}}, "ground_state": {"method": "r²SCAN", "program": "our DFT code", "energy_above_hull_meV_per_atom": 34, "magnetic_order": "none"}, "notes_on_the_results": {"notes": ["Within 1.5 eV of the Fermi level the density of states, per eV and atom and averaged over about 0.1 eV, is highest (2.11) at the lower end of that range. Within 1.5 eV of the Fermi level it is lowest (0.28) at +0.20 eV."]}, "run_times": {"this_property": ["Our DFT code, r²SCAN single point with density of states (6 atoms, 676 k-points, 3,456-point k-mesh for the density of states): 43 s on 4 vCPUs (AMD EPYC)."]}}